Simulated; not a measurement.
{"formula": "Pb5S2I6", "space_group": "C2/m", "property": "an insulator's quasiparticle gap, as photoemission measures it", "method": {"name": "a repeat of G₀W₀, starting from the crystal as relaxed in r²SCAN+rVV10", "program": "VASP 6.6.1", "settings": {"start": "r²SCAN"}, "as_run": ["G₀W₀ was repeated only on a coarser k-mesh and with the smaller bases, with no estimate of the repeat's own error. The corrections for finer meshes and for the largest basis are our DFT code's in both results, and are unchecked."], "by_quantity": ["band gap, least direct gap: G₀W₀ from r²SCAN"], "the_first_calculation_in_general": "One step of many-body perturbation theory corrects a starting functional's band edges for screened exchange and correlation. Excitons, phonons and spin–orbit coupling, which usually lower absorption edges, are left out. Started from r²SCAN it averaged 0.1 eV above 24 simple solids' measured gaps, and started from HSE06 0.3, scattering by 0.2. From r²SCAN, shallow filled d levels left gaps too narrow, by 1.4 eV in CuCl and 0.5 in ZnO, probably partly because our basis is incomplete. Our DFT code calculates the quasiparticle levels. Our own scripts extrapolate them in plane waves and k-points, interpolate the corrections onto the crystal's denser bands, and for heavy atoms may estimate spin–orbit coupling from its effect in r²SCAN."}, "caution": "Some of these results are doubtful; see the notes after them.", "values": {"band_gap_by_G₀W₀_from_r²SCAN_in_eV": 2.82, "least_direct_gap_by_G₀W₀_from_r²SCAN_in_eV": 2.82, "excess_of_the_least_direct_gap_over_the_band_gap_by_G₀W₀_from_r²SCAN_in_eV": 0}, "structure": {"cell": {"a": 14.4, "b": 4.451, "c": 14.642, "beta": 98.04}, "sites": [["Pb", "2a", 0, 0, 0], ["Pb", "4i", 0.127, 0, 0.4637], ["Pb", "4i", 0.216, 0, 0.7606], ["S", "4i", 0.281, 0, 0.5951], ["I", "4i", 0.1193, 0, 0.2036], ["I", "4i", 0.3633, 0, 0.0645], ["I", "4i", 0.4268, 0, 0.3557]], "relaxed_in": "r²SCAN+rVV10", "starting_structure": "a measured one from the Crystallography Open Database"}, "notes_on_the_results": {"notes": ["VASP repeated G₀W₀ from r²SCAN on the ground state's structure, with its own PAW files, on 3 k-points. A band edge lies off that mesh, so the two codes are taken to differ there as they do on it. VASP also repeated the runs that extrapolate the basis, up to a cutoff of 165 eV in the screening, on a coarse mesh. The corrections for finer meshes and higher cutoffs are our DFT code's.", "Band gap by G₀W₀: 2.82 eV with VASP's runs in place of those of our DFT code, against 2.79 from our DFT code alone.", "G₀W₀ was repeated only on a coarser k-mesh and with the smaller bases, with no estimate of the repeat's own error. The corrections for finer meshes and for the largest basis are our DFT code's in both results, and are unchecked."]}, "run_times": {"this_calculation": ["VASP, G₀W₀@r²SCAN quasiparticle energies with their ground state, 2 runs (13 atoms, 3 k-points): 25 min (1,264 bands, 105 eV screening cutoff) and 33 min (1,184 bands, 100 eV screening cutoff) on 16 vCPUs (AMD EPYC).", "VASP, G₀W₀@r²SCAN quasiparticle energies with their ground state (13 atoms, 3 k-points, 2,400 bands, 165 eV screening cutoff): 33 min on 60 vCPUs (AMD EPYC).", "Together these used 49 vCPU-hours."]}}